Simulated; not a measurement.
{"title": "On CoCl₂(10-14), one Co atom takes 2 CO", "sort": "ligand addition", "process": "A model of a step in thermal atomic layer etching. Materials and reagents are varied systematically, so this pair needn't be a known or workable etch.", "surface": "CoCl₂(10-14). The reacting atom is one of the top Co atoms, chosen for its low coordination. It starts with 5 Cl as neighbours, of which no Cl is terminal.", "notation": "Each energy is that of its equation's right side less the left, so it's negative where energy is released. What isn't in square brackets is a gas.", "series": [{"series": "On chlorides, heavier halides and chlorinated surfaces, a metal atom takes 2 CO", "what_changes": "the surface", "here": "CoCl₂(10-14)"}, {"series": "On the (10-14) face of a dichloride of the CdCl₂ type, a metal atom takes 2 CO", "what_changes": "the compound", "here": "CoCl₂"}, {"series": "On CoCl₂(10-14), one Co atom takes 2 of a neutral base", "what_changes": "the ligand", "here": "CO"}, {"series": "On CoCl₂(10-14), one Co atom takes one CO after another", "what_changes": "their number", "here": 2}], "method": {"slab": "The slab was cut from the crystal, at r²SCAN+rVV10's lattice, as a stoichiometric and nonpolar one whose ending the learned potential PET-MAD chose. Both its sides were relaxed in r²SCAN+rVV10 before its lowest atoms were held. Its ions start in high spin, all parallel. The searches for lower electronic states keep that order, and no Hubbard U is used. For this record DFT relaxed all but the 18 held atoms of the slab's 72 (Co₂₄Cl₄₈), in a periodic cell of 12.70 by 12.70 Å at 67° (1.49 nm²) that is 27.5 Å high.", "dft": "Plane-wave PAW DFT in our DFT code, with a cutoff of 570 eV (around which the plane waves fade out), the Γ point alone, Gaussian smearing of 0.02 eV and a dipole correction. Each gas is one molecule in a box, at the same cutoff. Structures were converged on r²SCAN+rVV10's own forces, to 0.03 eV/Å unless a doubt says otherwise, by our optimiser, in which a learned potential only chooses the next point. Each energy is then a single point with a search for lower electronic states, magnetic ones included. The values in HSE06-D3(BJ), rev-vdW-DF2, RPBE and ωB97M-V are such single points on r²SCAN+rVV10's structures, and not those methods' own minima or saddles. RPBE has no dispersion term, so can put a state that dispersion binds, as it does a large adsorbed molecule, far too high.", "search": "Each changed surface was searched with the potential PET-MAD-S 1.6, learned from r²SCAN without spin, with D3(BJ) added, in 288 to 576 relaxations from random starts, short hot dynamics, ligands placed anew and hops of anions. That potential was shown Mg in place of Co, and Zn for the reacting atom, and in a second search Co itself there, for low spin. The lowest forms were then annealed and ranked again by a second learned potential, for further starts. Only forms in which every ligand is whole and bonded to the reacting atom, and no other metal atom has moved by over 1.6 Å, were counted. Those counts include a deeper search, from new starts and with more moves of anions, for the surface with 2 CO on its Co atom and the surface without its Co atom and 2 Cl. The vacancy was also searched without the limit on moves, which gained 0.1 eV at most. Molecules' shapes and spins were searched with the learned potential OrbMol-v2. DFT relaxed the lowest one or few of each, and its own lowest is given. A lower form may exist.", "crystal": "The bulk crystal is CoCl₂ in the space group R-3m, relaxed in r²SCAN+rVV10, with a 7×7×7 mesh of k-points. It starts as a ferromagnet, and its largest moment in μB ends at 2.7 in HSE06-D3(BJ), 2.5 in RPBE, 2.5 in rev-vdW-DF2, 2.6 in r²SCAN+rVV10 and 2.7 in ωB97M-V."}, "known_errors": ["This sort of step hasn't been checked against measurements on surfaces.", "A search with twice the effort and another seed led DFT to a form of one of the changed surfaces over 0.1 eV lower in 11 of 46 repeated cases (by up to 1.33 eV). Those repeats were made without any deeper search. On halides, slabs with 1.5 to 2.1 times the atoms changed 12 cases' energies by 0.076 eV on average (2.1% of their mean size), and by at most 0.22. VASP, on the same structures and where it found the same total moments, changed 26 cases' energies by 0.035 eV on average (1.3% of their mean size), and by at most 0.18. A finer k-mesh changed 24 cases' energies by 0.007 eV on average (0.2% of their mean size), and by at most 0.08.", "With two or more ligands on the atom, one search alone can miss a far lower form. ", "Molecules and crystals passed our check of the changes between like cases, against measured or tabulated enthalpies, which include the vibrations that these energies lack. r²SCAN+rVV10's mean errors, with their shares of the enthalpies' mean size, were 0.17 eV (5%) for 19 sublimations of halides, 0.10 eV (9%) for 13 gaseous dimers and adducts, 0.31 eV (33%) for 9 gas reactions that each exchange two to four F for Cl (half of it from InF₃ alone) and 0.33 eV (35%) for 4 reactions that form gaseous acetylacetonates. In the first two groups its values mostly lie above the enthalpies. On r²SCAN+rVV10's structures the four shares were 4, 8, 50 and 52% in HSE06-D3(BJ); 11, 10, 39 and 46% in rev-vdW-DF2; 43, 42, 41 and 53% in RPBE; 4, 5, 35 and 24% in ωB97M-V.", "Energies are electronic ones, extrapolated to no smearing, with no zero-point, thermal or entropy terms and no spin–orbit coupling. They hold for this slab and coverage, and the slab's size wasn't varied for this case.", "These are differences between minima. No barrier was calculated, nor any decomposition of the ligands, and each gas is the one written molecule, though some would condense or form larger ones."], "values": [{"quantity": "energy to take up the last ligand", "definition": "[the surface with 1 CO on its Co atom] + CO → [the surface with 2 CO on its Co atom]", "eV": {"r²SCAN+rVV10": -0.14, "HSE06-D3(BJ)": 0.71, "rev-vdW-DF2": -0.9, "RPBE": -0.66, "ωB97M-V": 1.04}, "agreement": "The 4 methods with dispersion disagree on the sign, and span 1.94 eV, at least twice the size of r²SCAN+rVV10's value. RPBE, without dispersion, has the same sign as r²SCAN+rVV10."}, {"quantity": "energy for the atom to leave with its ligands", "definition": "[the surface with 2 CO on its Co atom] → [the surface without its Co atom and 2 Cl] + CoCl₂(CO)₂", "eV": {"r²SCAN+rVV10": 1.66, "HSE06-D3(BJ)": 1.53, "rev-vdW-DF2": 1.37, "RPBE": 0.16, "ωB97M-V": 1.56}, "agreement": "The 4 methods with dispersion agree on the sign, and span 0.29 eV, or 17% of r²SCAN+rVV10's value. RPBE, without dispersion, has the same sign as r²SCAN+rVV10."}, {"quantity": "energy for the atom to leave as its plain halide", "definition": "[the starting surface] → [the surface without its Co atom and 2 Cl] + CoCl₂", "eV": {"r²SCAN+rVV10": 2.85, "HSE06-D3(BJ)": 3.03, "rev-vdW-DF2": 2.12, "RPBE": 0.88, "ωB97M-V": 3.11}, "agreement": "The 4 methods with dispersion agree on the sign, and span 0.99 eV, or 35% of r²SCAN+rVV10's value. RPBE, without dispersion, has the same sign as r²SCAN+rVV10."}, {"quantity": "energy of the whole removal from this site", "definition": "[the starting surface] + 2 CO → [the surface without its Co atom and 2 Cl] + CoCl₂(CO)₂", "eV": {"r²SCAN+rVV10": 0.89, "HSE06-D3(BJ)": 1.84, "rev-vdW-DF2": -0.21, "RPBE": -0.79, "ωB97M-V": 2.3}, "agreement": "The 4 methods with dispersion disagree on the sign, and span 2.51 eV, at least twice the size of r²SCAN+rVV10's value. RPBE, without dispersion, has the opposite sign to r²SCAN+rVV10."}, {"quantity": "energy of the whole removal from the bulk crystal", "definition": "[one Co atom's share of the bulk crystal] + 2 CO → CoCl₂(CO)₂", "eV": {"r²SCAN+rVV10": 0.34, "HSE06-D3(BJ)": 1.16, "rev-vdW-DF2": -0.44, "RPBE": -0.9, "ωB97M-V": 1.57}, "agreement": "The 4 methods with dispersion disagree on the sign, and span 2.01 eV, at least twice the size of r²SCAN+rVV10's value. RPBE, without dispersion, has the opposite sign to r²SCAN+rVV10."}], "notes": ["For the surface with 1 CO on its Co atom, a form whose total moment is 2 μB smaller lies only 0.06 eV higher in r²SCAN+rVV10. The other methods didn't calculate it.", "With 2 CO, a form with a ligand on a neighbouring atom may lie lower.", "For the surface with 2 CO on its Co atom, a form whose total moment is 2 μB larger lies only 0.20 eV higher in r²SCAN+rVV10. The other methods didn't calculate it.", "For CoCl₂(CO)₂, a form whose total moment is 2 μB larger lies only 0.12 eV higher in r²SCAN+rVV10. The other methods didn't calculate it.", "HSE06-D3(BJ)'s values are less sure, since the program warned of the starting surface, the surface with 1 CO on its Co atom, the surface with 2 CO on its Co atom and the surface without its Co atom and 2 Cl (dispersion reference change).", "D3's coefficients for Co switch near these structures, by a step of about 0.05 eV for each such atom, so HSE06-D3(BJ)'s values, and any that build on them, are less sure."], "states": {"about": "All of these are r²SCAN+rVV10's, unless a key names another method. An atom's number is its place in the cell, and a bonded neighbour is any atom within about 1.3 times the sum of the covalent radii. Atoms' moments are Hirshfeld's. A slab's gap and edges are those of the whole thin slab at its k-points, surface states and underside included, so they aren't the material's own. Where a molecule has no bound empty level, its LUMO is a state of its box. The dipole is the whole cell's, and is positive where its positive end is on top. Numbers differ from state to state. Positions are those of the reacting atom, its ligands and their bonded neighbours, or of the atoms around a vacancy, with the vacuum along +z.", "each": [{"state": "the starting surface", "formula": "Co₂₄Cl₄₈", "bonded_neighbours_Å": {"Co15": "Cl63 2.32, Cl62 2.32, Cl44 2.35, Cl60 2.49, Cl45 2.49"}, "bonds_that_tie_it_to_the_surface_Å": {"Co15": [2.32, 2.32, 2.35, 2.49, 2.49]}, "bader_charges_e": {"Co15": 1.21}, "moments_muB": {"cell": 72.0, "Co15": 2.64, "sizes on the other Co": "2.62 to 2.64"}, "gap_eV": {"r²SCAN+rVV10": 1.56, "HSE06-D3(BJ)": 3.9}, "band_edges_from_the_vacuum_eV": {"r²SCAN+rVV10": {"highest_filled": -6.66, "lowest_empty": -5.1}, "HSE06-D3(BJ)": {"highest_filled": -7.62, "lowest_empty": -3.72}}, "dipole_e_Å": 0.01, "positions_Å": "Co15 14.56 9.95 13.64; Cl44 14.70 9.74 11.30; Cl45 14.06 7.51 13.74; Cl60 17.00 9.46 13.74; Cl62 15.25 12.11 14.14; Cl63 12.31 10.15 14.15"}, {"state": "the surface with 1 CO on its Co atom", "formula": "Co₂₄COCl₄₈", "other_starts_relaxed_by_dft_lie_higher_by_eV": [0.06], "bonded_neighbours_Å": {"Co15": "C73 1.98, Cl63 2.40, Cl62 2.41, Cl45 2.48, Cl60 2.48, Cl44 2.49"}, "bonds_that_tie_it_to_the_surface_Å": {"Co15": [2.4, 2.41, 2.48, 2.48, 2.49]}, "ligands'_bonds_to_metal_atoms_Å": ["CO: C73–Co15 1.98"], "rise_from_its_starting_place_Å": 0.32, "bader_charges_e": {"Co15": 1.23, "C73": 1.13, "sum over the ligands": -0.02}, "moments_muB": {"cell": 72.0, "Co15": 2.57, "sizes on the other Co": "2.62 to 2.64"}, "gap_eV": {"r²SCAN+rVV10": 1.3, "HSE06-D3(BJ)": 3.58}, "dipole_e_Å": 0.18}, {"state": "the surface with 2 CO on its Co atom", "formula": "Co₂₄C₂O₂Cl₄₈", "other_starts_relaxed_by_dft_lie_higher_by_eV": [0.09, 0.09, 0.2, 0.2, 0.2, 0.49], "bonded_neighbours_Å": {"Co15": "C75 1.77, C73 1.78, Cl62 2.24, Cl60 2.28, Cl63 2.38"}, "bonds_that_tie_it_to_the_surface_Å": {"Co15": [2.24, 2.28, 2.38]}, "ligands'_bonds_to_metal_atoms_Å": ["CO: C73–Co15 1.78", "CO: C75–Co15 1.77"], "rise_from_its_starting_place_Å": 1.55, "bader_charges_e": {"Co15": 1.03, "C73": 1.14, "C75": 1.13, "sum over the ligands": 0.0}, "moments_muB": {"cell": 70.0, "Co15": 0.93, "sizes on the other Co": "2.60 to 2.64"}, "gap_eV": {"r²SCAN+rVV10": 1.35, "HSE06-D3(BJ)": 3.36}, "band_edges_from_the_vacuum_eV": {"r²SCAN+rVV10": {"highest_filled": -6.31, "lowest_empty": -4.96}, "HSE06-D3(BJ)": {"highest_filled": -7.25, "lowest_empty": -3.88}}, "dipole_e_Å": 0.25, "positions_Å": "Co15 15.65 10.16 15.19; Cl60 17.18 9.32 13.73; Cl62 15.25 11.94 13.90; Cl63 17.44 11.35 16.22; C73 15.90 8.66 16.12; O74 16.10 7.73 16.72; C75 14.33 10.75 16.19; O76 13.48 11.15 16.83"}, {"state": "CO", "formula": "CO", "bader_charges_e": {"C1": 1.21}}, {"state": "the surface without its Co atom and 2 Cl", "formula": "Co₂₃Cl₄₆", "other_starts_relaxed_by_dft_lie_higher_by_eV": [0.93], "bonded_neighbours_Å": {"Cl43": "Co7 2.34, Co23 2.34", "Cl59": "Co10 2.22, Co23 2.44", "Cl60": "Co16 2.22, Co7 2.44", "Co23": "Cl43 2.34, Cl53 2.43, Cl59 2.44, Cl56 2.50, Cl50 2.50, Cl48 2.52", "Co7": "Cl43 2.34, Cl53 2.43, Cl60 2.44, Cl45 2.50, Cl32 2.51, Cl30 2.52", "Co10": "Cl59 2.22, Cl58 2.27, Cl57 2.29, Cl56 2.29", "Co16": "Cl60 2.22, Cl61 2.27, Cl47 2.29, Cl45 2.29"}, "moments_muB": {"cell": 69.0, "sizes on the other Co": "2.60 to 2.64"}, "gap_eV": {"r²SCAN+rVV10": 1.39, "HSE06-D3(BJ)": 3.7}, "dipole_e_Å": 0.09, "positions_Å": "Co7 14.15 7.48 11.44; Co10 18.08 11.65 13.58; Co16 11.62 7.37 13.58; Co23 16.99 9.37 11.44; Cl43 14.69 9.75 11.33; Cl59 17.01 9.72 13.85; Cl60 13.81 7.60 13.85"}, {"state": "CoCl₂(CO)₂", "formula": "CoC₂O₂Cl₂", "other_starts_relaxed_by_dft_lie_higher_by_eV": [0.12], "bonded_neighbours_Å": {"Co1": "C6 1.81, C4 1.81, Cl2 2.15, Cl3 2.15"}, "bader_charges_e": {"Co1": 0.99, "Cl2": -0.49, "Cl3": -0.49, "C4": 1.14, "C6": 1.14}, "moments_muB": {"molecule": 1.0, "Co1": 0.97}, "homo_lumo_gap_eV": {"r²SCAN+rVV10": 2.17, "HSE06-D3(BJ)": 4.39}, "positions_Å": "Co1 9.00 8.51 8.00; Cl2 9.25 6.38 8.16; Cl3 8.75 10.63 7.87; C4 7.22 8.28 7.74; O5 6.11 8.14 7.57; C6 10.78 8.73 8.27; O7 11.89 8.87 8.44"}, {"state": "CoCl₂", "formula": "CoCl₂", "bonded_neighbours_Å": {"Co1": "Cl2 2.06, Cl3 2.06"}, "bader_charges_e": {"Co1": 1.06, "Cl3": -0.53}, "moments_muB": {"molecule": 3.0, "Co1": 2.58, "Cl2": 0.21, "Cl3": 0.21}}]}, "run_times": ["r²SCAN+rVV10 relaxation in our DFT code, with the learned potential PET-MAD choosing the steps, 14 runs (69 to 76 atoms): 333 to 2,066 s each on 16 vCPUs (AMD EPYC, Intel Xeon).", "r²SCAN+rVV10 single point in our DFT code, with a search for lower electronic states, 14 runs (69 to 76 atoms): 234 to 681 s each on 16 vCPUs (AMD EPYC, Intel Xeon).", "search for low forms with the learned potential PET-MAD and D3(BJ), 9 runs (69 to 76 atoms): 333 to 1,581 s each on 16 vCPUs (AMD EPYC, Intel Xeon).", "search for low forms with the learned potential PET-MAD and D3(BJ) (72 atoms): 906 s on 32 vCPUs (Intel Xeon).", "rev-vdW-DF2 single point in our DFT code, with a search for lower electronic states, 5 runs (69 to 76 atoms): 100 to 273 s each on 16 vCPUs (AMD EPYC).", "RPBE single point in our DFT code, with a search for lower electronic states, 5 runs (69 to 76 atoms): 73 to 282 s each on 16 vCPUs (AMD EPYC, Intel Xeon).", "HSE06-D3(BJ) single point in our DFT code, with a search for lower electronic states, 2 runs (69 to 72 atoms): 38 to 58 s each on one H100.", "ωB97M-V single point in our DFT code, with a search for lower electronic states, 3 runs (69 to 72 atoms): 124 to 126 s each on one H200.", "anneals by molecular dynamics, and relaxations with a learned potential, and not DFT, 4 runs (69 to 76 atoms): 67 to 108 s each on one shared H100.", "HSE06-D3(BJ) single point in our DFT code, with a search for lower electronic states, 2 runs (69 to 74 atoms): 46 to 52 s each on one H200.", "ωB97M-V single point in our DFT code, with a search for lower electronic states (74 atoms): 137 s on one H100.", "HSE06-D3(BJ) single point in our DFT code, with a search for lower electronic states (76 atoms): 3,232 s on 16 vCPUs (Intel Xeon).", "ωB97M-V single point in our DFT code, with a search for lower electronic states (76 atoms): 4,112 s on 16 vCPUs (AMD EPYC).", "search for a molecule's low forms with the learned potential OrbMol-v2, 3 runs (3 to 7 atoms): 7 to 21 s each on 8 vCPUs (AMD EPYC, Intel Xeon).", "r²SCAN+rVV10 relaxation of a molecule in our DFT code, with the learned potential OrbMol-v2 choosing the steps, 4 runs (2 to 7 atoms): 11 to 105 s each on 16 vCPUs (AMD EPYC).", "r²SCAN+rVV10 single point of a molecule in our DFT code, with a search for lower electronic states, 2 runs (2 to 3 atoms): 36 to 79 s each on 8 vCPUs (AMD EPYC).", "rev-vdW-DF2 single point of a molecule in our DFT code, with a search for lower electronic states, 2 runs (2 to 3 atoms): 18 to 40 s each on 8 vCPUs (AMD EPYC).", "RPBE single point of a molecule in our DFT code, with a search for lower electronic states, 2 runs (2 to 3 atoms): 11 to 25 s each on 8 vCPUs (AMD EPYC).", "HSE06-D3(BJ) single point of a molecule in our DFT code, with a search for lower electronic states (2 atoms): 18 s on 8 vCPUs (AMD EPYC).", "ωB97M-V single point of a molecule in our DFT code, with a search for lower electronic states (2 atoms): 92 s on 8 vCPUs (AMD EPYC).", "r²SCAN+rVV10 single point of a molecule in our DFT code, with a search for lower electronic states, 2 runs (7 atoms): 54 to 56 s each on 16 vCPUs (AMD EPYC).", "rev-vdW-DF2 single point of a molecule in our DFT code, with a search for lower electronic states (7 atoms): 35 s on 16 vCPUs (AMD EPYC).", "RPBE single point of a molecule in our DFT code, with a search for lower electronic states (7 atoms): 21 s on 16 vCPUs (AMD EPYC).", "HSE06-D3(BJ) single point of a molecule in our DFT code, with a search for lower electronic states, 2 runs (3 to 7 atoms): 16 to 17 s each on one H200.", "ωB97M-V single point of a molecule in our DFT code, with a search for lower electronic states (7 atoms): 27 s on one H100.", "ωB97M-V single point of a molecule in our DFT code, with a search for lower electronic states (3 atoms): 27 s on one H200.", "r²SCAN+rVV10 single point of the bulk crystal in our DFT code, with a search for lower electronic states (3 atoms): 8 s on 16 vCPUs (AMD EPYC).", "rev-vdW-DF2 single point of the bulk crystal in our DFT code, with a search for lower electronic states (3 atoms): 6 s on 16 vCPUs (AMD EPYC).", "RPBE single point of the bulk crystal in our DFT code, with a search for lower electronic states (3 atoms): 6 s on 16 vCPUs (AMD EPYC).", "HSE06-D3(BJ) single point of the bulk crystal in our DFT code, with a search for lower electronic states (3 atoms): 100 s on 16 vCPUs (AMD EPYC).", "ωB97M-V single point of the bulk crystal in our DFT code, with a search for lower electronic states (3 atoms): 30 s on one H200."]}